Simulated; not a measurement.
{"formula": "Hf4MnNiP2", "space_group": "Pm", "property": "orbital make-up of the electronic states", "method": {"name": "r²SCAN, with Löwdin's projections of the states", "program": "our DFT code", "known_error": "In our tests on 61 crystals, our DFT code and VASP agreed within 0.05 eV on a centre and 1 point on a share nine times in ten, but another choice of orbitals often changes a share by 10 to 60% of itself, and typically moves a centre by 0.1 eV, or by 0.3 for an early metal's d and 0.7 for a metal's p."}, "notes": ["Our DFT code projects the states on free atoms' orbitals, made orthogonal by Löwdin's method, and our own script averages over energy, so counts and shares are approximate.", "A shell's centre is the mean energy of the middle 80% of its filled states, over all its element's atoms, and its marks are the means around their 10% and 90% points. Its count includes its share of the bonds, so a formally empty shell has one too.", "Energies are from the Fermi level, and states are counted down to −12 eV, or −17 for Hf 5d and P 3p. A shell may have gaps between its marks, so its centre is a mean and needn't be a level. Weight in a distant band can pull a mark far out, and the centre too.", "Densities of states are of both spins, and are converged to about 5%, except beside narrow peaks and in dips. Those at the Fermi level are averaged over about 0.1 eV, so beside a steep edge they take in its tail.", "The rest of the states lies in shells that aren't named, such as most elements' outer s, or in no orbital, as between the atoms. Most metals' empty p shells aren't projected on, so their neighbours' counts and shares take in part of that weight.", "These states are calculated without spin–orbit coupling, which would split Hf 5d.", "The remaining notes are on the crystal's structure and ground state.", "r²SCAN can give a metal moments that are too large, or that the real one lacks, and can choose the wrong order."], "values": {"filled_shells": {"Hf 5d": {"electrons_per_atom": 3.2, "centre_eV": -2.29, "lower_mark_eV": -6.5, "upper_mark_eV": -0.4}, "Mn 3d": {"electrons_per_atom": 5.8, "centre_eV": -2.29, "lower_mark_eV": -4.2, "upper_mark_eV": -0.6}, "Ni 3d": {"electrons_per_atom": 8.8, "centre_eV": -2.42, "lower_mark_eV": -3.8, "upper_mark_eV": -1.2}, "P 3p": {"electrons_per_atom": 3.8, "centre_eV": -4.58, "lower_mark_eV": -6.4, "upper_mark_eV": -1.6}}, "states_at_the_fermi_level_per_eV_per_atom": 0.41, "mean_states_per_eV_per_atom_in_ranges_from_the_fermi_level": {"−1.5 to 0 eV": 0.82, "−0.3 to 0 eV": 0.54, "0 to 0.3 eV": 0.42, "0 to 1.5 eV": 0.54}, "shares_at_the_fermi_level_percent": {"Hf 5d": 62, "Mn 3d": 14, "Ni 3d": 8, "P 3p": 5, "the rest": 11}, "states_at_the_fermi_level_per_eV_per_atom_of_its_element": {"Hf 5d": 0.5, "Mn 3d": 0.46, "Ni 3d": 0.26, "P 3p": 0.081}}, "structure": {"cell": {"a": 5.218, "b": 3.591, "c": 7.471, "beta": 109.52}, "sites": [["Hf", "1a", 0, 0, 0], ["Hf", "1a", 0.4927, 0, 0.4906], ["Hf", "1b", 0.0651, 0.5, 0.6403], ["Hf", "1b", 0.563, 0.5, 0.1433], ["Mn", "1a", 0.4183, 0, 0.8579], ["Ni", "1b", 0.1366, 0.5, 0.2816], ["P", "1a", 0.9229, 0, 0.3566], ["P", "1b", 0.6464, 0.5, 0.7767]], "relaxed_in": "r²SCAN", "starting_structure": "a calculated one from the Open Quantum Materials Database"}, "ground_state": {"method": "r²SCAN", "program": "our DFT code", "energy_above_hull_meV_per_atom": 67, "magnetic_order": "antiferromagnetic"}, "notes_on_the_results": {"notes": ["Within 1.5 eV of the Fermi level the density of states, per eV and atom and averaged over about 0.1 eV, is highest (1.02) at −0.55 eV. Within 1.5 eV of the Fermi level it is lowest (0.41) at the Fermi level."]}, "run_times": {"this_property": ["Our DFT code, r²SCAN single point with density of states (16 atoms, 210 k-points, 1,170-point k-mesh for the density of states, spin-polarised): 8.9 min on 16 vCPUs (AMD EPYC)."]}}